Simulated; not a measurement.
{"formula": "BaCu2Se2", "space_group": "I4/mmm", "property": "Seebeck coefficient against doping and temperature", "of": {"carriers": "electrons"}, "method": {"name": "Boltzmann equation at a constant relaxation time, on r²SCAN's bands with spin–orbit coupling", "program": "The DFT code and BoltzTraP2 26.3.1", "known_error": "In our tests on 18 doped crystals with gaps under 1 eV in r²SCAN, it missed 76 measured coefficients by 24 μV/K in the median, and nine in ten by under 100."}, "notes": ["BoltzTraP2 interpolated the bands from 166 k-points that symmetry leaves distinct, and misses further points near the edges by about 1 meV.", "The undoped values hang on the gap, and the coefficient above all on the assumption that electrons and holes have the same relaxation time. At 300 K they hold only for a perfect crystal, since a real one's defects can outnumber so few carriers. At 300 K the coefficient can be tens of μV/K off, since the sums count no state over 18 kT from the Fermi level.", "Each mass is that of one parabolic band with as many electrons and the same conductivity or Seebeck coefficient. Those are of the electrons alone, and count the undoped crystal's own among them.", "While one sign of carrier conducts, the coefficient depends on how the relaxation time changes with energy, and not on its length. The second set of values has scattering in proportion to the density of states, which in doped crystals missed measurements by more, nearly always falling short, and sometimes had the wrong sign.", "The highest power factor is sought among the dopings of 10¹⁷ to 10²¹ per cm³ that give the coefficient the carriers' own sign, and leave the Fermi level within 0.5 eV of the gap.", "Doping only moves the Fermi level in the static crystal's bands, which is crude at 10²¹ per cm³. Phonon drag and polarons are left out, and whether the crystal can be so doped or so heated isn't calculated.", "The remaining notes are on the crystal's structure and ground state.", "A real form can lie above another if it is made at high pressure or temperature. DFT can also misrank two forms, as r²SCAN puts rutile above anatase, and hcp Co above bcc.", "r²SCAN puts Cu's and Ag's filled d levels too high, so such a compound's gap is typically 0.6 to 1.1 eV too narrow, and can close."], "caution": "Some of these results are doubtful; see the notes after them.", "structure": {"cell": {"a": 4.038, "c": 13.185}, "sites": [["Ba", "2a", 0, 0, 0], ["Cu", "4d", 0, 0.5, 0.25], ["Se", "4e", 0, 0, 0.3621]], "relaxed_in": "r²SCAN", "starting_structure": "a measured one from the Crystallography Open Database"}, "values": {"net_doping_per_cm3": [1e+18, 1e+19, 1e+20, 1e+21], "seebeck_coefficient_microvolt_per_K": {"300 K": [-419, -232, -90, -21], "600 K": [-505, -328, -150, -45], "900 K": [-283, -344, -192, -68]}, "seebeck_coefficient_with_scattering_by_density_of_states_microvolt_per_K": {"300 K": [-343, -159, -53, 10], "600 K": [-449, -262, -108, 3], "900 K": [-378, -312, -149, -8]}, "seebeck_coefficient_by_axis_microvolt_per_K": {"a": {"300 K": [-420, -232, -91, -18], "600 K": [-510, -329, -151, -39], "900 K": [-323, -351, -192, -60]}, "c": {"300 K": [-369, -175, 23, -203], "600 K": [-119, -231, -46, -239], "900 K": [518, 154, -279, -247]}}, "conductivity_over_relaxation_time_1e18_per_ohm_m_s": {"300 K": [0.088, 0.85, 6.9, 44], "600 K": [0.076, 0.71, 6.4, 45], "900 K": [0.31, 0.73, 6.0, 44]}, "conductivity_over_relaxation_time_by_axis_1e18_per_ohm_m_s": {"a": {"300 K": [0.13, 1.3, 10, 65], "600 K": [0.11, 1.1, 9.6, 65], "900 K": [0.45, 1.1, 8.9, 63]}, "c": {"300 K": [0.005, 0.044, 0.14, 2.1], "600 K": [0.0031, 0.021, 0.097, 4.2], "900 K": [0.045, 0.03, 0.11, 6.3]}}, "undoped_seebeck_coefficient_microvolt_per_K": {"300 K": -642, "600 K": -370, "900 K": -251}, "undoped_seebeck_coefficient_with_scattering_by_density_of_states_microvolt_per_K": {"300 K": -967, "600 K": -542, "900 K": -383}, "undoped_seebeck_coefficient_by_axis_microvolt_per_K": {"a": {"300 K": -802, "600 K": -442, "900 K": -299}, "c": {"300 K": 913, "600 K": 662, "900 K": 540}}, "undoped_conductivity_over_relaxation_time_1e18_per_ohm_m_s": {"300 K": 1.1e-05, "600 K": 0.019, "900 K": 0.29}, "undoped_conductivity_over_relaxation_time_by_axis_1e18_per_ohm_m_s": {"a": {"300 K": 1.6e-05, "600 K": 0.027, "900 K": 0.41}, "c": {"300 K": 3.2e-06, "600 K": 0.0038, "900 K": 0.05}}, "undoped_carriers_of_each_sign_per_cm3": {"300 K": 100000000000000.0, "600 K": 2.2e+17, "900 K": 3.6e+18}, "fermi_level_above_the_conduction_band_bottom_eV": {"300 K": [-0.06, 0.01, 0.11, 0.5], "600 K": [-0.18, -0.06, 0.09, 0.49], "900 K": [-0.22, -0.14, 0.06, 0.47]}, "conductivity_mass_in_electron_masses": {"300 K": [0.32, 0.33, 0.41, 0.64], "600 K": [0.39, 0.39, 0.44, 0.63], "900 K": [0.44, 0.44, 0.47, 0.63]}, "seebeck_mass_in_electron_masses": {"300 K": [0.56, 0.58, 0.69, 0.71], "600 K": [0.63, 0.64, 0.66, 0.75], "900 K": [0.64, 0.64, 0.65, 0.78]}, "highest_power_factor_over_relaxation_time_1e10_W_per_m_K2_s": {"300 K": 6.0, "600 K": 14, "900 K": 23}, "doping_at_that_power_factor_per_cm3": {"300 K": 5e+19, "600 K": 1e+20, "900 K": 2e+20}, "seebeck_coefficient_at_that_power_factor_microvolt_per_K": {"300 K": -122, "600 K": -153, "900 K": -158}, "gap_of_these_bands_eV": 0.63}, "ground_state": {"method": "r²SCAN", "program": "dft", "energy_above_hull_meV_per_atom": 28, "magnetic_order": "none"}, "notes_on_the_results": {"notes": ["The undoped crystal's own electrons and holes change the coefficient by 10 μV/K or more up to 10¹⁸ per cm³ at 600 K and up to 10¹⁹ at 900 K, and the second set's often at heavier doping and lower temperature too. Those values hang on the gap, and on giving electrons and holes the same relaxation time. r²SCAN usually makes a gap too narrow. HSE06 gives these bands a gap of 1.16 eV.", "The bands have a gap of 0.63 eV, against a gap of 0.69 eV without spin–orbit coupling.", "Within 0.3 eV of their bottom, the conduction bands have minima at Γ (one valley).", "The values without an axis are for grains of all orientations side by side. It can conduct under 5% as well along c as it does at best, so the coefficient there is of little use, and a few carriers of the other sign can set it.", "The remaining notes are on the crystal's structure and ground state.", "Another structure of this formula, a measured one (COD 1521194) in space group Pnma, lies 27 meV per atom below the crystal."]}, "run_times": {"this_property": ["r²SCAN+SOC single point with band energies, 2 runs (5 atoms, 147 k-points): 18 s (bands at 48 k-points) and 20 s (bands at 47 k-points) on 4 vCPUs (AMD EPYC).", "r²SCAN+SOC single point with band energies (5 atoms, 147 k-points, bands at 99 k-points): 12 s on 16 vCPUs (AMD EPYC).", "BoltzTraP2, band interpolation and Boltzmann transport (5 atoms, 6 bands, 166 irreducible k-points): 5 s on 4 vCPUs (AMD EPYC).", "BoltzTraP2, band interpolation and search for valleys (5 atoms, 6 bands, 166 irreducible k-points): 4 s on 4 vCPUs (AMD EPYC).", "Together these used 6.3 vCPU-minutes."]}}